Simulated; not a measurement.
{"material": "IrSi on BeTe(001)", "family": "semiconductors under one contact", "design": {"semiconductor": "BeTe", "face": "(001)", "contact": "IrSi"}, "name": "IrSi on BeTe(001)", "semiconductor": "BeTe", "semiconductor_face": "(001)", "contact": "IrSi", "contact_structure": "MnP type", "contact_space_group": "Pnma", "spin": "none, so any magnetic order is left out", "terminating_element": null, "segregated_element": null, "method": "Periodic cells of alternating semiconductor and contact, each with two interfaces and its own orientation of the contact, which takes the strain. The learned potential PET-MAD chose each cell's endings and arrangement. Our DFT code then relaxed all but the semiconductor's middle in r²SCAN (PAW, 480 eV). A barrier joins r²SCAN's Fermi level to the bulk's HSE06 band edges through the electrostatic potential in that middle, with spin–orbit coupling in the valence edge. It and the interface energy are means of the cell's two interfaces. The interface energy is against the bulk semiconductor and the strained contact, whose strain energy is the learned potential's, at the chemical potentials given, which are in the middle of any range that is left free, and against the pure element for any added atoms. That with no reservoir has each cell at the potentials that favour it least, of those that the two crystals allow. A relaxation has settled once its forces are under 0.12 eV/Å and the next step promises under 0.03 eV, or once they are under 0.35 eV/Å and two steps have gained under 0.03 eV.", "check_against_measurements": {"summary": "The calculated electron barriers were compared with 84 published values, for cleanly laid metals and a few silicides on 16 semiconductors, and their difference between two semiconductors under one contact was 0.42 eV off (root mean square), or 0.38 eV without two partly finished cases. Diamond, SiC, GaN and ZnO were then set aside, as their barriers had been 0.6 to 1.2 eV off in separate checks of changing the contact, and on the other eleven it was 0.30 eV off, against 0.58 eV for predicting none, with barriers that were 0.16 eV too low on average, and nearly 0.4 eV on ZnS, ZnTe and CdTe. The difference between two contacts on one III–V crystal was worse than predicting none, and so was that between two nitrides or other such compounds on Si or Ge. On Ge, counting a later comparison, six of the seven contacts that were calculated under 0.35 eV measure 0.49 to 0.60. The ordered alloys, InAs, GaSb, AlSb, AlP, BP, BAs, BeTe, CdSe, the polar faces of CdS, compound contacts on any of these but Si and Ge, hole barriers, interface energies and the effect of changing the face are unchecked.", "properties": {"electron barrier": {"bar": "missed, with an error in a change of 0.42 eV, against a bar of 0.40 and 1.50 for predicting no change, once two partly finished cases are counted", "least_change_taken_as_resolved": "0.45 eV"}}, "failed": {"a barrier's change between two contacts on one III–V crystal": "an error in a change of 0.22 eV, against a bar of 0.40 and 0.17 for predicting no change", "a barrier's change between two nitrides or other such compounds on Si or Ge": "an error in a change of 0.36 eV, against a bar of 0.40 and 0.26 for predicting no change"}}, "notes": ["every interface is clean and at 0 K; the search lets the outer 3 to 4 Å of each crystal mix, which for a reactive metal can take up most or all of the contact, as that may be only 11 Å thick", "the search is short and can miss the lowest arrangement, and the barriers have no image lowering or band bending", "the k-mesh is shifted to leave out the zone's centre, so states at a band's very edge aren't sampled; a negative barrier means that the Fermi level lies in the band, and its size is rough", "VASP supplied the band edges' small steps from the k-mesh to the true extrema, and the spin–orbit shift"], "caution": "Some of these results are doubtful; see the notes after them.", "electron_barrier_eV": 2.01, "hole_barrier_eV": 0.4, "hse06_band_gap_eV": 2.41, "interface_energy_J_per_m2": 1.63, "interface_energy_with_no_reservoir_J_per_m2": 1.94, "values_are": "means over the cells", "cells_without_a_result": 0, "barrier_standard_error_eV": 0.18, "barrier_standard_error_is": "from the difference between a cell's two interfaces", "chemical_potentials_against_the_elements_eV": {"Be": -0.47, "Te": -0.47, "Ir": -0.73, "Si": -0.73}, "cells": [{"contact_face": "(110)", "contact_strains_percent": [1.0, -1.5], "area_angstrom2": 80.1, "formula": "Be38Ir39Si37Te35", "electron_barrier_eV": 2.24, "hole_barrier_eV": 0.17, "interface_energy_J_per_m2": 1.61, "rough_electron_barriers_at_the_semiconductors_upper_and_lower_faces_from_the_field_in_its_middle_eV": [1.86, 2.61], "depth_of_the_deepest_atom_whose_bonding_differs_from_the_bulks_angstrom": 5.7, "k_mesh": [4, 4, 1], "largest_force_eV_per_angstrom": 0.078, "relaxation_settled": true, "thickest_mixed_layer_angstrom": 0.4, "contact_atoms": 76, "contact_atoms_over_3.6_angstrom_from_the_semiconductors": 44, "structure_from_the_learned_potential": {"lattice_angstrom": [[4.002, 8.005, 0.0], [-8.005, 4.002, 0.0], [3.18, -1.015, 34.235]], "species": ["Ir", "Ir", "Ir", "Ir", "Si", "Si", "Si", "Si", "Ir", "Ir", "Ir", "Ir", "Si", "Si", "Si", "Si", "Ir", "Ir", "Ir", "Ir", "Be", "Be", "Be", "Be", "Be", "Te", "Te", "Te", "Te", "Te", "Be", "Be", "Be", "Be", "Te", "Te", "Te", "Te", "Te", "Be", "Be", "Be", "Be", "Be", "Te", "Te", "Te", "Te", "Te", "Be", "Be", "Be", "Be", "Be", "Te", "Te", "Te", "Te", "Te", "Be", "Be", "Be", "Be", "Be", "Te", "Te", "Te", "Te", "Te", "Be", "Be", "Be", "Be", "Be", "Te", "Te", "Te", "Te", "Te", "Be", "Be", "Be", "Be", "Be", "Te", "Te", "Te", "Te", "Te", "Be", "Be", "Be", "Si", "Ir", "Ir", "Ir", "Be", "Si", "Si", "Si", "Si", "Ir", "Ir", "Ir", "Ir", "Si", "Si", "Si", "Si", "Ir", "Ir", "Ir", "Ir", "Si", "Si", "Si", "Si", "Ir", "Ir", "Ir", "Ir", "Si", "Si", "Si", "Si", "Ir", "Ir", "Ir", "Ir", "Si", "Si", "Si", "Si", "Ir", "Ir", "Ir", "Ir", "Si", "Si", "Si", "Si", "Ir", "Ir", "Ir", "Ir", "Si", "Si", "Si", "Si"], "cartesian_positions_angstrom": [[2.328, 8.011, -13.462], [0.282, 3.994, -13.549], [-1.685, 10.007, -13.513], [-3.676, 5.995, -13.498], [-1.856, 7.561, -13.016], [0.184, 1.531, -12.951], [-1.707, 4.889, -12.525], [-3.832, 10.971, -12.409], [0.124, 6.468, -12.19], [-3.959, 8.51, -12.214], [-5.899, 4.384, -12.136], [-1.874, 2.446, -12.065], [-4.24, 2.624, -11.587], [1.598, 4.631, -11.621], [-4.65, 6.495, -11.302], [1.161, 8.387, -11.2], [-1.312, 8.686, -10.991], [0.953, 2.548, -10.847], [-3.292, 4.676, -10.81], [2.781, 6.34, -10.547], [-2.435, 10.789, -10.443], [-1.538, 6.254, -10.483], [-5.614, 5.06, -9.921], [-3.511, 8.919, -9.943], [-1.284, 2.198, -9.857], [1.843, 4.095, -8.814], [2.234, 8.079, -8.578], [-1.868, 7.74, -8.549], [-2.196, 3.962, -8.495], [-6.033, 3.704, -8.135], [-0.04, 4.179, -7.229], [0.105, 8.014, -7.154], [-4.0, 3.964, -6.84], [-7.99, 3.997, -6.816], [0.039, 9.908, -5.614], [-4.002, 6.037, -5.667], [-4.042, 9.942, -5.637], [-0.02, 2.14, -5.708], [0.024, 6.044, -5.695], [2.001, 6.004, -4.245], [-2.001, 2.001, -4.245], [-2.001, 6.004, -4.245], [-2.001, 10.006, -4.245], [-6.004, 6.004, -4.245], [2.001, 8.005, -2.83], [-2.001, 4.002, -2.83], [-2.001, 8.005, -2.83], [-6.004, 4.002, -2.83], [-6.004, 8.005, -2.83], [-4.002, 8.005, -1.415], [0.0, 0.0, -1.415], [0.0, 4.002, -1.415], [0.0, 8.005, -1.415], [-4.002, 4.002, -1.415], [-4.002, 10.006, 0.0], [0.0, 2.001, 0.0], [0.0, 6.004, 0.0], [0.0, 10.006, 0.0], [-4.002, 6.004, 0.0], [-2.001, 6.004, 1.415], [-2.001, 10.006, 1.415], [-6.004, 6.004, 1.415], [2.001, 6.004, 1.415], [-2.001, 2.001, 1.415], [-2.001, 8.005, 2.83], [-6.004, 4.002, 2.83], [-6.004, 8.005, 2.83], [2.001, 8.005, 2.83], [-2.001, 4.002, 2.83], [0.0, 4.002, 4.245], [0.0, 8.005, 4.245], [-4.002, 4.002, 4.245], [-4.002, 8.005, 4.245], [4.002, 8.005, 4.245], [-0.04, 5.988, 5.655], [-0.087, 10.025, 5.699], [-3.981, 6.002, 5.684], [-3.969, 9.963, 5.677], [0.029, 2.031, 5.604], [-2.019, 1.998, 6.957], [1.964, 5.933, 7.026], [-5.996, 6.145, 7.079], [-1.993, 5.961, 7.17], [-2.051, 9.974, 7.267], [2.282, 8.002, 8.142], [-1.814, 3.874, 8.465], [-2.115, 7.879, 8.671], [-6.114, 4.192, 8.58], [-5.881, 8.065, 8.589], [0.178, 3.372, 9.854], [1.296, 7.78, 10.145], [-4.515, 4.628, 10.213], [-0.418, 9.909, 10.724], [-6.878, 5.495, 10.907], [-0.736, 7.582, 11.014], [-2.708, 3.438, 10.969], [0.548, 5.742, 11.146], [-1.183, 1.624, 11.347], [-3.163, 7.726, 11.347], [-1.739, 5.518, 11.728], [-3.714, 11.466, 11.803], [-0.001, 3.722, 12.171], [-4.106, 5.719, 12.134], [-2.173, 9.684, 12.272], [1.93, 7.502, 12.266], [1.884, 5.152, 12.847], [-4.205, 3.306, 12.85], [-6.173, 6.511, 13.062], [-0.138, 8.554, 13.213], [-0.332, 6.084, 13.587], [-6.273, 4.075, 13.688], [-2.263, 2.071, 13.575], [-4.267, 8.037, 13.706], [3.286, 8.172, 14.206], [-2.732, 6.128, 14.169], [-1.1, 4.026, 14.573], [-3.131, 9.995, 14.582], [0.443, 2.126, 15.028], [-1.523, 8.092, 15.071], [2.43, 6.104, 15.082], [-3.53, 4.077, 15.127], [-5.68, 7.612, 15.601], [0.373, 9.627, 15.614], [0.335, 6.941, 16.006], [-5.658, 4.957, 15.972], [0.239, 4.453, 16.529], [-1.763, 10.462, 16.505], [2.234, 8.466, 16.554], [-3.758, 6.482, 16.488], [-4.175, 10.577, 17.018], [-2.173, 4.549, 17.044], [-0.59, 2.404, 17.42], [-2.575, 8.408, 17.406], [-7.004, 4.521, 17.897], [-1.003, 6.488, 17.964], [-5.007, 8.522, 17.916], [-3.018, 2.492, 17.982], [-5.149, 6.04, 18.408], [0.842, 8.042, 18.461], [0.927, 5.366, 18.808], [-5.129, 3.39, 18.845], [0.768, 2.899, 19.347], [-1.257, 8.931, 19.362], [2.783, 6.92, 19.334], [-3.248, 4.91, 19.336], [-3.646, 9.049, 19.829], [-1.63, 3.04, 19.847], [-0.087, 0.864, 20.232], [-2.15, 6.866, 20.188]]}, "structure_relaxed_in_r2scan": {"lattice_angstrom": [[4.002, 8.005, 0.0], [-8.005, 4.002, 0.0], [3.196, -0.842, 34.16]], "species": ["Ir", "Ir", "Ir", "Ir", "Si", "Si", "Si", "Si", "Ir", "Ir", "Ir", "Ir", "Si", "Si", "Si", "Si", "Ir", "Ir", "Ir", "Ir", "Be", "Be", "Be", "Be", "Be", "Te", "Te", "Te", "Te", "Te", "Be", "Be", "Be", "Be", "Te", "Te", "Te", "Te", "Te", "Be", "Be", "Be", "Be", "Be", "Te", "Te", "Te", "Te", "Te", "Be", "Be", "Be", "Be", "Be", "Te", "Te", "Te", "Te", "Te", "Be", "Be", "Be", "Be", "Be", "Te", "Te", "Te", "Te", "Te", "Be", "Be", "Be", "Be", "Be", "Te", "Te", "Te", "Te", "Te", "Be", "Be", "Be", "Be", "Be", "Te", "Te", "Te", "Te", "Te", "Be", "Be", "Be", "Si", "Ir", "Ir", "Ir", "Be", "Si", "Si", "Si", "Si", "Ir", "Ir", "Ir", "Ir", "Si", "Si", "Si", "Si", "Ir", "Ir", "Ir", "Ir", "Si", "Si", "Si", "Si", "Ir", "Ir", "Ir", "Ir", "Si", "Si", "Si", "Si", "Ir", "Ir", "Ir", "Ir", "Si", "Si", "Si", "Si", "Ir", "Ir", "Ir", "Ir", "Si", "Si", "Si", "Si", "Ir", "Ir", "Ir", "Ir", "Si", "Si", "Si", "Si"], "cartesian_positions_angstrom": [[2.293, 7.945, -13.426], [0.253, 3.941, -13.538], [-1.725, 9.927, -13.552], [-3.686, 5.935, -13.488], [-1.879, 7.485, -13.05], [0.125, 1.488, -12.948], [-1.721, 4.868, -12.488], [-3.803, 10.925, -12.46], [0.092, 6.419, -12.149], [-3.977, 8.484, -12.228], [-5.902, 4.367, -12.178], [-1.931, 2.438, -12.088], [-4.302, 2.616, -11.597], [1.589, 4.615, -11.597], [-4.665, 6.477, -11.275], [1.149, 8.359, -11.183], [-1.331, 8.66, -11.013], [0.924, 2.515, -10.896], [-3.33, 4.659, -10.803], [2.794, 6.376, -10.618], [-2.496, 10.778, -10.452], [-1.464, 6.113, -10.376], [-5.666, 5.057, -9.929], [-3.548, 8.904, -9.96], [-1.316, 2.281, -9.878], [1.804, 4.051, -8.795], [2.25, 8.136, -8.606], [-1.8, 7.784, -8.57], [-2.202, 4.034, -8.482], [-6.032, 3.687, -8.142], [-0.034, 4.162, -7.177], [0.164, 8.022, -7.13], [-4.017, 3.98, -6.849], [-7.968, 4.005, -6.829], [0.046, 9.929, -5.622], [-4.008, 6.044, -5.659], [-4.038, 9.952, -5.637], [-0.021, 2.126, -5.703], [0.027, 6.051, -5.694], [2.001, 6.004, -4.245], [-2.001, 2.001, -4.245], [-2.001, 6.004, -4.245], [-2.001, 10.006, -4.245], [-6.004, 6.004, -4.245], [2.001, 8.005, -2.83], [-2.001, 4.002, -2.83], [-2.001, 8.005, -2.83], [-6.004, 4.002, -2.83], [-6.004, 8.005, -2.83], [-4.002, 8.005, -1.415], [0.0, 0.0, -1.415], [0.0, 4.002, -1.415], [0.0, 8.005, -1.415], [-4.002, 4.002, -1.415], [-4.002, 10.006, 0.0], [0.0, 2.001, 0.0], [0.0, 6.004, 0.0], [0.0, 10.006, 0.0], [-4.002, 6.004, 0.0], [-2.001, 6.004, 1.415], [-2.001, 10.006, 1.415], [-6.004, 6.004, 1.415], [2.001, 6.004, 1.415], [-2.001, 2.001, 1.415], [-2.001, 8.005, 2.83], [-6.004, 4.002, 2.83], [-6.004, 8.005, 2.83], [2.001, 8.005, 2.83], [-2.001, 4.002, 2.83], [0.0, 4.002, 4.245], [0.0, 8.005, 4.245], [-4.002, 4.002, 4.245], [-4.002, 8.005, 4.245], [4.002, 8.005, 4.245], [-0.047, 5.988, 5.666], [-0.092, 10.017, 5.716], [-3.991, 6.001, 5.704], [-3.968, 9.958, 5.688], [0.022, 2.032, 5.607], [-2.021, 1.987, 6.946], [1.965, 5.918, 7.003], [-6.016, 6.161, 7.079], [-2.0, 5.934, 7.178], [-2.055, 9.961, 7.274], [2.266, 7.988, 8.124], [-1.803, 3.842, 8.479], [-2.174, 7.83, 8.757], [-6.129, 4.202, 8.588], [-5.874, 8.081, 8.576], [0.207, 3.334, 9.848], [1.295, 7.775, 10.122], [-4.534, 4.544, 10.256], [-0.422, 9.844, 10.663], [-6.849, 5.452, 10.922], [-0.695, 7.516, 11.082], [-2.674, 3.337, 10.98], [0.598, 5.674, 11.071], [-1.137, 1.566, 11.297], [-3.152, 7.65, 11.404], [-1.71, 5.434, 11.72], [-3.664, 11.402, 11.774], [0.014, 3.701, 12.163], [-4.076, 5.612, 12.21], [-2.126, 9.633, 12.3], [1.985, 7.456, 12.226], [1.897, 5.114, 12.801], [-4.224, 3.216, 12.821], [-6.126, 6.519, 13.056], [-0.078, 8.521, 13.218], [-0.295, 6.076, 13.604], [-6.274, 4.08, 13.643], [-2.239, 2.032, 13.555], [-4.238, 8.04, 13.652], [3.341, 8.151, 14.151], [-2.694, 6.144, 14.185], [-1.132, 4.001, 14.52], [-3.118, 10.033, 14.589], [0.448, 2.155, 14.963], [-1.544, 8.125, 15.047], [2.471, 6.104, 15.055], [-3.549, 4.088, 15.072], [-5.656, 7.602, 15.549], [0.345, 9.662, 15.579], [0.382, 6.999, 15.947], [-5.692, 4.981, 15.968], [0.247, 4.542, 16.396], [-1.746, 10.492, 16.527], [2.264, 8.543, 16.434], [-3.756, 6.478, 16.512], [-4.168, 10.618, 16.982], [-2.146, 4.599, 16.975], [-0.551, 2.477, 17.342], [-2.628, 8.458, 17.381], [-7.024, 4.55, 17.92], [-1.024, 6.582, 17.856], [-5.039, 8.556, 17.879], [-3.011, 2.559, 17.914], [-5.186, 6.092, 18.387], [0.832, 8.117, 18.344], [0.897, 5.465, 18.739], [-5.105, 3.46, 18.809], [0.761, 2.988, 19.301], [-1.26, 9.014, 19.295], [2.761, 7.011, 19.23], [-3.234, 4.986, 19.283], [-3.656, 9.163, 19.78], [-1.606, 3.129, 19.762], [-0.118, 0.951, 20.165], [-2.166, 6.964, 20.128]]}}, {"contact_face": "(100)", "contact_strains_percent": [1.0, -2.8], "area_angstrom2": 80.1, "formula": "Be40Ir33Si32Te45", "electron_barrier_eV": 2.12, "hole_barrier_eV": 0.29, "interface_energy_J_per_m2": 1.61, "rough_electron_barriers_at_the_semiconductors_upper_and_lower_faces_from_the_field_in_its_middle_eV": [2.47, 1.77], "k_mesh": [4, 4, 1], "largest_force_eV_per_angstrom": 0.112, "relaxation_settled": true, "thickest_mixed_layer_angstrom": 1.1, "contact_atoms": 65, "contact_atoms_over_3.6_angstrom_from_the_semiconductors": 36, "structure_from_the_learned_potential": {"lattice_angstrom": [[4.002, 8.005, 0.0], [-8.005, 4.002, 0.0], [2.402, 1.059, 36.731]], "species": ["Ir", "Ir", "Ir", "Ir", "Ir", "Ir", "Ir", "Ir", "Si", "Si", "Si", "Si", "Si", "Si", "Si", "Si", "Ir", "Ir", "Ir", "Ir", "Te", "Te", "Te", "Be", "Te", "Te", "Be", "Be", "Be", "Be", "Te", "Te", "Te", "Te", "Te", "Be", "Be", "Be", "Be", "Be", "Te", "Te", "Te", "Te", "Te", "Be", "Be", "Be", "Be", "Be", "Te", "Te", "Te", "Te", "Te", "Be", "Be", "Be", "Be", "Be", "Te", "Te", "Te", "Te", "Te", "Be", "Be", "Be", "Be", "Be", "Te", "Te", "Te", "Te", "Te", "Be", "Be", "Be", "Be", "Be", "Te", "Te", "Te", "Te", "Te", "Be", "Be", "Be", "Be", "Be", "Te", "Te", "Te", "Te", "Te", "Be", "Be", "Be", "Be", "Te", "Te", "Te", "Te", "Te", "Ir", "Ir", "Ir", "Ir", "Ir", "Si", "Si", "Si", "Be", "Si", "Si", "Si", "Si", "Si", "Ir", "Ir", "Ir", "Ir", "Ir", "Ir", "Ir", "Ir", "Si", "Si", "Si", "Si", "Si", "Si", "Si", "Si", "Ir", "Ir", "Ir", "Ir", "Ir", "Ir", "Ir", "Ir", "Si", "Si", "Si", "Si", "Si", "Si", "Si", "Si"], "cartesian_positions_angstrom": [[-4.466, 4.786, -15.53], [-7.306, 3.833, -15.52], [1.831, 6.864, -15.476], [-3.53, 7.777, -15.436], [-1.372, 5.708, -15.32], [1.426, 2.818, -15.349], [-0.651, 8.659, -15.245], [-1.812, 1.712, -15.237], [0.762, 4.992, -14.425], [-4.259, 9.862, -14.351], [-2.532, 3.876, -14.296], [-5.446, 2.743, -14.272], [0.112, 1.518, -13.828], [-4.891, 6.341, -13.722], [-1.775, 7.272, -13.585], [1.122, 8.356, -13.546], [-4.367, 4.17, -12.794], [-3.27, 11.423, -12.751], [-3.755, 8.109, -12.717], [2.039, 6.316, -12.704], [-0.34, 5.748, -11.586], [-3.742, 1.893, -11.432], [0.156, 1.81, -11.261], [-5.691, 3.374, -11.052], [-3.86, 6.084, -10.987], [-4.06, 9.846, -10.835], [1.585, 6.161, -10.095], [-1.919, 1.997, -9.921], [-5.934, 6.14, -9.757], [-1.855, 6.079, -9.605], [-5.93, 4.018, -8.595], [1.93, 8.022, -8.515], [1.919, 4.151, -8.496], [-1.945, 3.962, -8.456], [-1.973, 8.12, -8.453], [-4.003, 11.96, -7.168], [-3.982, 8.029, -7.105], [-3.98, 3.998, -7.088], [-0.047, 8.027, -7.03], [0.003, 3.999, -7.004], [0.004, 10.026, -5.641], [-4.015, 6.011, -5.683], [-3.999, 10.016, -5.672], [0.012, 1.955, -5.684], [-0.001, 6.011, -5.631], [2.001, 6.004, -4.245], [-2.001, 2.001, -4.245], [-2.001, 6.004, -4.245], [-2.001, 10.006, -4.245], [-6.004, 6.004, -4.245], [2.001, 8.005, -2.83], [-2.001, 4.002, -2.83], [-2.001, 8.005, -2.83], [-6.004, 4.002, -2.83], [-6.004, 8.005, -2.83], [-4.002, 8.005, -1.415], [0.0, 0.0, -1.415], [0.0, 4.002, -1.415], [0.0, 8.005, -1.415], [-4.002, 4.002, -1.415], [-4.002, 10.006, 0.0], [0.0, 2.001, 0.0], [0.0, 6.004, 0.0], [0.0, 10.006, 0.0], [-4.002, 6.004, 0.0], [-2.001, 6.004, 1.415], [-2.001, 10.006, 1.415], [-6.004, 6.004, 1.415], [2.001, 6.004, 1.415], [-2.001, 2.001, 1.415], [-2.001, 8.005, 2.83], [-6.004, 4.002, 2.83], [-6.004, 8.005, 2.83], [2.001, 8.005, 2.83], [-2.001, 4.002, 2.83], [0.0, 4.002, 4.245], [0.0, 8.005, 4.245], [-4.002, 4.002, 4.245], [-4.002, 8.005, 4.245], [4.002, 8.005, 4.245], [0.013, 6.005, 5.663], [-0.014, 10.004, 5.657], [-4.011, 5.994, 5.654], [-3.998, 10.011, 5.646], [-0.004, 2.001, 5.647], [-2.008, 1.983, 7.052], [-1.997, 6.078, 7.076], [2.023, 5.94, 7.096], [-6.024, 6.028, 7.095], [-2.015, 9.991, 7.104], [-2.066, 3.996, 8.456], [-2.109, 8.041, 8.495], [-5.885, 7.964, 8.505], [2.094, 7.995, 8.505], [-6.057, 4.017, 8.569], [-0.039, 8.076, 9.633], [0.061, 3.892, 9.629], [-4.049, 4.046, 9.951], [-8.004, 4.011, 10.121], [-0.116, 5.94, 10.856], [0.005, 9.976, 11.175], [-3.948, 6.086, 11.426], [0.085, 2.165, 11.422], [-4.21, 10.075, 11.655], [-1.688, 5.638, 12.955], [1.258, 6.276, 13.01], [-2.117, 2.344, 13.101], [-1.876, 9.729, 13.139], [-5.917, 6.12, 13.364], [-6.421, 3.887, 13.814], [-0.669, 7.487, 13.88], [2.184, 8.161, 13.967], [-0.128, 1.676, 14.059], [-3.636, 5.99, 14.156], [-4.081, 2.723, 14.481], [-1.151, 3.924, 14.565], [1.726, 4.682, 14.58], [-3.219, 9.448, 14.959], [-4.504, 7.632, 15.692], [-5.053, 4.781, 15.618], [-3.995, 11.786, 15.665], [0.708, 2.864, 15.761], [-1.008, 8.893, 15.764], [1.154, 6.88, 15.77], [-1.791, 6.025, 15.746], [-2.092, 1.939, 15.84], [-4.992, 9.87, 16.782], [0.068, 4.955, 16.798], [-1.936, 10.886, 16.749], [-2.949, 4.054, 16.668], [-2.455, 7.524, 17.495], [-5.526, 6.419, 17.563], [0.643, 8.429, 17.538], [-0.446, 1.376, 17.54], [-4.459, 8.326, 18.546], [0.502, 3.31, 18.606], [-1.319, 9.362, 18.522], [-2.382, 2.352, 18.601], [-3.725, 11.276, 18.478], [1.279, 6.278, 18.586], [-4.76, 4.317, 18.433], [-1.765, 5.319, 18.475], [2.316, 8.181, 19.626], [-0.705, 7.2, 19.556], [-6.724, 5.237, 19.553], [-3.733, 6.254, 19.497], [-3.13, 9.746, 20.277], [1.741, 4.664, 20.428], [-4.16, 2.749, 20.254], [-1.292, 3.739, 20.326]]}, "structure_relaxed_in_r2scan": {"lattice_angstrom": [[4.002, 8.005, 0.0], [-8.005, 4.002, 0.0], [2.406, 1.073, 36.711]], "species": ["Ir", "Ir", "Ir", "Ir", "Ir", "Ir", "Ir", "Ir", "Si", "Si", "Si", "Si", "Si", "Si", "Si", "Si", "Ir", "Ir", "Ir", "Ir", "Te", "Te", "Te", "Be", "Te", "Te", "Be", "Be", "Be", "Be", "Te", "Te", "Te", "Te", "Te", "Be", "Be", "Be", "Be", "Be", "Te", "Te", "Te", "Te", "Te", "Be", "Be", "Be", "Be", "Be", "Te", "Te", "Te", "Te", "Te", "Be", "Be", "Be", "Be", "Be", "Te", "Te", "Te", "Te", "Te", "Be", "Be", "Be", "Be", "Be", "Te", "Te", "Te", "Te", "Te", "Be", "Be", "Be", "Be", "Be", "Te", "Te", "Te", "Te", "Te", "Be", "Be", "Be", "Be", "Be", "Te", "Te", "Te", "Te", "Te", "Be", "Be", "Be", "Be", "Te", "Te", "Te", "Te", "Te", "Ir", "Ir", "Ir", "Ir", "Ir", "Si", "Si", "Si", "Be", "Si", "Si", "Si", "Si", "Si", "Ir", "Ir", "Ir", "Ir", "Ir", "Ir", "Ir", "Ir", "Si", "Si", "Si", "Si", "Si", "Si", "Si", "Si", "Ir", "Ir", "Ir", "Ir", "Ir", "Ir", "Ir", "Ir", "Si", "Si", "Si", "Si", "Si", "Si", "Si", "Si"], "cartesian_positions_angstrom": [[-4.477, 4.762, -15.523], [-7.304, 3.83, -15.525], [1.818, 6.84, -15.496], [-3.521, 7.774, -15.435], [-1.333, 5.657, -15.304], [1.492, 2.825, -15.346], [-0.679, 8.651, -15.221], [-1.858, 1.701, -15.244], [0.765, 4.962, -14.447], [-4.273, 9.87, -14.358], [-2.513, 3.866, -14.305], [-5.447, 2.765, -14.284], [0.091, 1.556, -13.886], [-4.849, 6.331, -13.73], [-1.738, 7.226, -13.57], [1.108, 8.363, -13.54], [-4.357, 4.174, -12.8], [-3.286, 11.48, -12.749], [-3.733, 8.1, -12.723], [2.002, 6.314, -12.743], [-0.325, 5.782, -11.541], [-3.728, 1.895, -11.461], [0.165, 1.871, -11.297], [-5.711, 3.388, -11.051], [-3.87, 6.089, -10.983], [-4.083, 9.867, -10.867], [1.599, 6.149, -10.005], [-1.902, 1.992, -9.933], [-5.936, 6.152, -9.76], [-1.877, 6.052, -9.592], [-5.942, 4.024, -8.597], [1.93, 8.035, -8.501], [1.909, 4.137, -8.468], [-1.951, 3.949, -8.451], [-1.976, 8.105, -8.453], [-4.009, 11.974, -7.152], [-3.978, 8.022, -7.088], [-3.991, 3.994, -7.087], [-0.046, 8.026, -7.025], [-0.01, 3.998, -6.995], [-0.001, 10.025, -5.645], [-4.015, 6.006, -5.685], [-3.997, 10.017, -5.678], [0.01, 1.959, -5.679], [-0.003, 6.011, -5.632], [2.001, 6.004, -4.245], [-2.001, 2.001, -4.245], [-2.001, 6.004, -4.245], [-2.001, 10.006, -4.245], [-6.004, 6.004, -4.245], [2.001, 8.005, -2.83], [-2.001, 4.002, -2.83], [-2.001, 8.005, -2.83], [-6.004, 4.002, -2.83], [-6.004, 8.005, -2.83], [-4.002, 8.005, -1.415], [0.0, 0.0, -1.415], [0.0, 4.002, -1.415], [0.0, 8.005, -1.415], [-4.002, 4.002, -1.415], [-4.002, 10.006, 0.0], [0.0, 2.001, 0.0], [0.0, 6.004, 0.0], [0.0, 10.006, 0.0], [-4.002, 6.004, 0.0], [-2.001, 6.004, 1.415], [-2.001, 10.006, 1.415], [-6.004, 6.004, 1.415], [2.001, 6.004, 1.415], [-2.001, 2.001, 1.415], [-2.001, 8.005, 2.83], [-6.004, 4.002, 2.83], [-6.004, 8.005, 2.83], [2.001, 8.005, 2.83], [-2.001, 4.002, 2.83], [0.0, 4.002, 4.245], [0.0, 8.005, 4.245], [-4.002, 4.002, 4.245], [-4.002, 8.005, 4.245], [4.002, 8.005, 4.245], [0.01, 6.006, 5.668], [-0.016, 10.004, 5.66], [-4.012, 5.993, 5.66], [-3.996, 10.009, 5.654], [-0.003, 1.999, 5.652], [-2.011, 1.981, 7.044], [-1.999, 6.066, 7.076], [2.021, 5.937, 7.089], [-6.02, 6.014, 7.09], [-2.012, 9.99, 7.103], [-2.072, 3.98, 8.457], [-2.096, 8.035, 8.5], [-5.898, 7.958, 8.501], [2.082, 7.996, 8.499], [-6.054, 4.015, 8.577], [-0.027, 8.071, 9.656], [0.045, 3.89, 9.635], [-4.044, 4.01, 9.953], [-8.019, 4.02, 10.101], [-0.091, 5.931, 10.831], [-0.011, 9.962, 11.203], [-3.945, 6.056, 11.448], [0.1, 2.158, 11.446], [-4.243, 10.058, 11.659], [-1.63, 5.668, 12.956], [1.278, 6.277, 12.974], [-2.117, 2.349, 13.096], [-1.94, 9.727, 13.094], [-5.916, 6.131, 13.381], [-6.415, 3.885, 13.826], [-0.69, 7.525, 13.891], [2.151, 8.188, 13.967], [-0.147, 1.675, 14.059], [-3.594, 5.985, 14.188], [-4.082, 2.734, 14.512], [-1.161, 3.926, 14.573], [1.71, 4.667, 14.543], [-3.246, 9.493, 14.94], [-4.504, 7.647, 15.665], [-5.06, 4.798, 15.615], [-4.021, 11.794, 15.645], [0.69, 2.87, 15.754], [-1.032, 8.916, 15.748], [1.136, 6.88, 15.763], [-1.726, 6.066, 15.739], [-2.078, 1.948, 15.828], [-5.0, 9.88, 16.767], [0.089, 4.959, 16.806], [-1.959, 10.906, 16.734], [-2.94, 4.085, 16.664], [-2.427, 7.526, 17.509], [-5.525, 6.431, 17.539], [0.646, 8.448, 17.524], [-0.447, 1.387, 17.528], [-4.442, 8.324, 18.513], [0.484, 3.312, 18.597], [-1.296, 9.385, 18.507], [-2.387, 2.369, 18.601], [-3.729, 11.275, 18.454], [1.302, 6.283, 18.586], [-4.768, 4.315, 18.418], [-1.732, 5.333, 18.469], [2.315, 8.194, 19.609], [-0.687, 7.21, 19.532], [-6.722, 5.238, 19.522], [-3.723, 6.244, 19.448], [-3.11, 9.765, 20.244], [1.768, 4.623, 20.419], [-4.164, 2.762, 20.241], [-1.308, 3.751, 20.313]]}}, {"contact_face": "(001)", "contact_strains_percent": [4.4, 2.1], "area_angstrom2": 96.1, "formula": "Be54Ir39Si37Te48", "electron_barrier_eV": 1.68, "hole_barrier_eV": 0.73, "interface_energy_J_per_m2": 1.65, "rough_electron_barriers_at_the_semiconductors_upper_and_lower_faces_from_the_field_in_its_middle_eV": [1.55, 1.8], "k_mesh": [6, 2, 1], "largest_force_eV_per_angstrom": 0.109, "relaxation_settled": true, "thickest_mixed_layer_angstrom": 1.3, "contact_atoms": 76, "contact_atoms_over_3.6_angstrom_from_the_semiconductors": 33, "structure_from_the_learned_potential": {"lattice_angstrom": [[4.002, 4.002, 0.0], [-12.007, 12.007, 0.0], [-3.156, 1.805, 35.217]], "species": ["Si", "Si", "Si", "Si", "Si", "Si", "Si", "Si", "Si", "Si", "Ir", "Ir", "Ir", "Ir", "Ir", "Ir", "Ir", "Ir", "Ir", "Ir", "Si", "Be", "Si", "Si", "Si", "Be", "Be", "Be", "Be", "Si", "Be", "Te", "Te", "Te", "Te", "Te", "Te", "Be", "Be", "Be", "Be", "Be", "Be", "Te", "Te", "Te", "Te", "Te", "Te", "Be", "Be", "Be", "Be", "Be", "Be", "Te", "Te", "Te", "Te", "Te", "Te", "Be", "Be", "Be", "Be", "Be", "Be", "Te", "Te", "Te", "Te", "Te", "Te", "Be", "Be", "Be", "Be", "Be", "Be", "Te", "Te", "Te", "Te", "Te", "Te", "Be", "Be", "Be", "Be", "Be", "Be", "Te", "Te", "Te", "Te", "Te", "Te", "Be", "Be", "Be", "Be", "Be", "Be", "Te", "Te", "Te", "Te", "Te", "Te", "Be", "Be", "Be", "Be", "Be", "Be", "Te", "Te", "Te", "Te", "Te", "Te", "Be", "Be", "Be", "Si", "Si", "Be", "Ir", "Ir", "Ir", "Ir", "Ir", "Ir", "Ir", "Be", "Ir", "Ir", "Be", "Si", "Si", "Si", "Si", "Si", "Si", "Si", "Si", "Si", "Si", "Ir", "Ir", "Ir", "Ir", "Ir", "Ir", "Ir", "Ir", "Ir", "Ir", "Si", "Si", "Si", "Si", "Si", "Si", "Si", "Si", "Si", "Si", "Ir", "Ir", "Ir", "Ir", "Ir", "Ir", "Ir", "Ir", "Ir", "Ir"], "cartesian_positions_angstrom": [[-0.808, 5.764, -16.882], [-5.642, 10.592, -16.764], [-8.084, 13.045, -16.8], [-3.316, 8.184, -16.71], [1.558, 3.375, -16.611], [-5.923, 7.878, -16.017], [-10.781, 12.744, -15.959], [-1.069, 3.034, -15.986], [-3.558, 5.528, -15.946], [-8.318, 10.333, -15.922], [0.498, 6.944, -15.088], [-6.787, 14.202, -15.016], [-4.441, 11.79, -14.994], [-2.181, 9.446, -14.929], [2.655, 4.649, -14.766], [-1.6, 4.956, -14.64], [-6.394, 9.687, -14.568], [-8.926, 12.261, -14.548], [-4.167, 7.375, -14.474], [0.734, 2.572, -14.412], [-1.637, 7.333, -14.178], [-6.47, 7.491, -13.75], [-8.76, 14.579, -13.746], [-6.473, 12.161, -13.834], [-4.151, 9.762, -13.645], [-11.142, 12.345, -13.572], [-1.531, 2.768, -13.678], [-8.715, 9.912, -13.634], [-3.921, 4.989, -13.652], [0.609, 5.023, -13.611], [-8.066, 12.012, -12.302], [0.122, 1.858, -11.529], [-3.957, 6.118, -11.522], [0.151, 5.998, -11.284], [-8.141, 9.942, -11.209], [-3.985, 10.226, -11.177], [-8.126, 14.071, -11.162], [-1.982, 5.945, -10.06], [-5.898, 5.97, -10.004], [-1.892, 1.939, -9.946], [-6.043, 10.002, -9.905], [1.893, 2.079, -9.85], [-10.072, 10.073, -9.795], [-1.942, 7.96, -8.584], [-1.958, 3.983, -8.565], [-5.967, 7.977, -8.516], [-6.065, 12.009, -8.463], [-10.05, 12.066, -8.427], [2.005, 4.031, -8.437], [-3.971, 3.982, -7.127], [-3.953, 7.992, -7.117], [-7.996, 7.99, -7.093], [-0.017, 4.037, -7.071], [-8.035, 12.012, -7.028], [3.981, 4.011, -7.014], [-8.008, 9.988, -5.662], [-8.006, 14.01, -5.632], [-3.989, 5.99, -5.692], [-3.992, 9.989, -5.681], [-0.007, 2.029, -5.648], [-0.001, 6.018, -5.658], [-2.001, 10.006, -4.245], [-6.004, 10.006, -4.245], [2.001, 6.004, -4.245], [-2.001, 6.004, -4.245], [-6.004, 14.008, -4.245], [2.001, 2.001, -4.245], [-6.004, 8.005, -2.83], [-6.004, 12.007, -2.83], [-2.001, 4.002, -2.83], [-2.001, 8.005, -2.83], [-10.006, 12.007, -2.83], [2.001, 4.002, -2.83], [0.0, 8.005, -1.415], [-4.002, 8.005, -1.415], [4.002, 4.002, -1.415], [0.0, 4.002, -1.415], [-4.002, 12.007, -1.415], [-8.005, 12.007, -1.415], [-4.002, 6.004, 0.0], [-4.002, 10.006, 0.0], [0.0, 2.001, 0.0], [0.0, 6.004, 0.0], [-8.005, 10.006, 0.0], [-8.005, 14.008, 0.0], [2.001, 6.004, 1.415], [-2.001, 6.004, 1.415], [-6.004, 14.008, 1.415], [2.001, 2.001, 1.415], [-2.001, 10.006, 1.415], [-6.004, 10.006, 1.415], [-2.001, 4.002, 2.83], [-2.001, 8.005, 2.83], [-10.006, 12.007, 2.83], [2.001, 4.002, 2.83], [-6.004, 8.005, 2.83], [-6.004, 12.007, 2.83], [4.002, 4.002, 4.245], [0.0, 4.002, 4.245], [-4.002, 12.007, 4.245], [-8.005, 12.007, 4.245], [0.0, 8.005, 4.245], [-4.002, 8.005, 4.245], [0.007, 2.008, 5.597], [-0.1, 6.016, 5.622], [-7.99, 10.02, 5.732], [-7.897, 13.986, 5.629], [-4.027, 5.983, 5.714], [-4.021, 10.007, 5.73], [-2.071, 2.051, 6.901], [-9.918, 13.954, 6.902], [-2.04, 5.955, 7.164], [-6.023, 6.012, 7.172], [-5.974, 13.977, 7.221], [-6.021, 10.063, 7.242], [2.005, 4.015, 8.096], [-1.98, 3.863, 8.466], [-9.943, 12.12, 8.473], [-6.078, 8.006, 8.528], [-2.05, 7.931, 8.6], [-5.865, 12.058, 8.736], [-3.899, 7.777, 10.075], [-8.348, 12.799, 10.159], [1.156, 3.217, 10.229], [2.848, 4.733, 10.429], [-3.469, 3.387, 10.555], [-10.646, 10.57, 10.927], [-10.842, 12.896, 11.038], [-0.993, 3.107, 11.031], [-5.961, 7.97, 11.149], [-8.337, 10.35, 11.154], [-3.837, 5.681, 11.185], [-1.778, 7.679, 11.367], [-6.391, 12.368, 11.426], [-4.212, 11.886, 11.553], [0.811, 5.319, 11.562], [-8.76, 14.72, 11.604], [-2.255, 9.821, 11.687], [-1.701, 5.148, 12.194], [-6.374, 9.95, 12.371], [-8.892, 12.266, 12.413], [-4.086, 7.66, 12.515], [0.75, 2.689, 12.558], [-1.871, 2.49, 13.255], [-11.532, 12.067, 13.272], [-9.205, 9.631, 13.22], [-6.593, 7.434, 13.46], [-4.449, 4.817, 13.294], [1.985, 3.992, 14.11], [-0.436, 6.388, 13.977], [-2.804, 8.981, 13.961], [-5.053, 11.211, 13.899], [-7.614, 13.561, 14.028], [-0.004, 1.95, 14.689], [-2.458, 4.442, 14.483], [-4.64, 6.801, 14.758], [-7.254, 9.387, 14.663], [-9.591, 11.551, 14.611], [0.063, 4.519, 15.407], [-2.257, 6.93, 15.376], [-4.723, 9.329, 15.42], [-7.043, 11.724, 15.382], [-9.477, 14.107, 15.435], [2.688, 4.758, 16.367], [0.363, 7.145, 16.184], [-2.034, 9.575, 16.36], [-4.429, 11.97, 16.238], [-6.866, 14.328, 16.287], [-1.236, 3.316, 17.082], [-3.42, 5.575, 17.138], [-5.968, 8.11, 17.119], [-8.342, 10.484, 17.128], [-10.721, 12.884, 17.158], [0.747, 5.316, 17.724], [-1.48, 7.602, 17.61], [-4.0, 10.104, 17.688], [-6.322, 12.425, 17.621], [-8.722, 14.87, 17.668]]}, "structure_relaxed_in_r2scan": {"lattice_angstrom": [[4.002, 4.002, 0.0], [-12.007, 12.007, 0.0], [-3.126, 1.799, 35.136]], "species": ["Si", "Si", "Si", "Si", "Si", "Si", "Si", "Si", "Si", "Si", "Ir", "Ir", "Ir", "Ir", "Ir", "Ir", "Ir", "Ir", "Ir", "Ir", "Si", "Be", "Si", "Si", "Si", "Be", "Be", "Be", "Be", "Si", "Be", "Te", "Te", "Te", "Te", "Te", "Te", "Be", "Be", "Be", "Be", "Be", "Be", "Te", "Te", "Te", "Te", "Te", "Te", "Be", "Be", "Be", "Be", "Be", "Be", "Te", "Te", "Te", "Te", "Te", "Te", "Be", "Be", "Be", "Be", "Be", "Be", "Te", "Te", "Te", "Te", "Te", "Te", "Be", "Be", "Be", "Be", "Be", "Be", "Te", "Te", "Te", "Te", "Te", "Te", "Be", "Be", "Be", "Be", "Be", "Be", "Te", "Te", "Te", "Te", "Te", "Te", "Be", "Be", "Be", "Be", "Be", "Be", "Te", "Te", "Te", "Te", "Te", "Te", "Be", "Be", "Be", "Be", "Be", "Be", "Te", "Te", "Te", "Te", "Te", "Te", "Be", "Be", "Be", "Si", "Si", "Be", "Ir", "Ir", "Ir", "Ir", "Ir", "Ir", "Ir", "Be", "Ir", "Ir", "Be", "Si", "Si", "Si", "Si", "Si", "Si", "Si", "Si", "Si", "Si", "Ir", "Ir", "Ir", "Ir", "Ir", "Ir", "Ir", "Ir", "Ir", "Ir", "Si", "Si", "Si", "Si", "Si", "Si", "Si", "Si", "Si", "Si", "Ir", "Ir", "Ir", "Ir", "Ir", "Ir", "Ir", "Ir", "Ir", "Ir"], "cartesian_positions_angstrom": [[-0.844, 5.758, -16.847], [-5.663, 10.581, -16.716], [-8.125, 13.047, -16.816], [-3.339, 8.186, -16.655], [1.504, 3.389, -16.545], [-5.946, 7.874, -15.97], [-10.874, 12.779, -15.915], [-1.093, 3.023, -15.952], [-3.572, 5.55, -15.884], [-8.319, 10.362, -15.893], [0.428, 6.964, -15.084], [-6.833, 14.17, -15.018], [-4.454, 11.818, -14.967], [-2.142, 9.401, -14.89], [2.65, 4.661, -14.76], [-1.631, 4.905, -14.595], [-6.407, 9.68, -14.521], [-9.04, 12.244, -14.542], [-4.22, 7.409, -14.4], [0.666, 2.608, -14.279], [-1.695, 7.284, -14.08], [-6.532, 7.439, -13.711], [-8.809, 14.556, -13.753], [-6.533, 12.142, -13.859], [-4.147, 9.783, -13.645], [-11.226, 12.3, -13.554], [-1.682, 2.716, -13.667], [-8.799, 9.851, -13.645], [-4.019, 4.943, -13.647], [0.576, 5.051, -13.592], [-8.17, 12.007, -12.328], [0.191, 1.853, -11.493], [-3.939, 6.12, -11.535], [0.175, 6.02, -11.262], [-8.143, 9.951, -11.21], [-3.972, 10.248, -11.181], [-8.083, 14.058, -11.174], [-1.975, 5.955, -10.054], [-5.878, 5.995, -10.008], [-1.843, 1.951, -9.963], [-6.039, 10.018, -9.904], [1.958, 2.064, -9.841], [-10.037, 10.054, -9.768], [-1.935, 7.976, -8.59], [-1.95, 3.99, -8.564], [-5.966, 7.99, -8.516], [-6.057, 12.004, -8.444], [-10.034, 12.055, -8.415], [2.035, 4.038, -8.443], [-3.964, 3.984, -7.134], [-3.948, 7.999, -7.123], [-7.986, 7.989, -7.091], [0.004, 4.042, -7.084], [-8.026, 12.01, -7.021], [3.994, 4.014, -7.014], [-8.006, 9.988, -5.654], [-8.004, 14.012, -5.627], [-3.987, 5.995, -5.694], [-3.99, 9.991, -5.676], [-0.002, 2.032, -5.649], [0.002, 6.022, -5.662], [-2.001, 10.006, -4.245], [-6.004, 10.006, -4.245], [2.001, 6.004, -4.245], [-2.001, 6.004, -4.245], [-6.004, 14.008, -4.245], [2.001, 2.001, -4.245], [-6.004, 8.005, -2.83], [-6.004, 12.007, -2.83], [-2.001, 4.002, -2.83], [-2.001, 8.005, -2.83], [-10.006, 12.007, -2.83], [2.001, 4.002, -2.83], [0.0, 8.005, -1.415], [-4.002, 8.005, -1.415], [4.002, 4.002, -1.415], [0.0, 4.002, -1.415], [-4.002, 12.007, -1.415], [-8.005, 12.007, -1.415], [-4.002, 6.004, 0.0], [-4.002, 10.006, 0.0], [0.0, 2.001, 0.0], [0.0, 6.004, 0.0], [-8.005, 10.006, 0.0], [-8.005, 14.008, 0.0], [2.001, 6.004, 1.415], [-2.001, 6.004, 1.415], [-6.004, 14.008, 1.415], [2.001, 2.001, 1.415], [-2.001, 10.006, 1.415], [-6.004, 10.006, 1.415], [-2.001, 4.002, 2.83], [-2.001, 8.005, 2.83], [-10.006, 12.007, 2.83], [2.001, 4.002, 2.83], [-6.004, 8.005, 2.83], [-6.004, 12.007, 2.83], [4.002, 4.002, 4.245], [0.0, 4.002, 4.245], [-4.002, 12.007, 4.245], [-8.005, 12.007, 4.245], [0.0, 8.005, 4.245], [-4.002, 8.005, 4.245], [-0.001, 2.008, 5.604], [-0.091, 6.018, 5.624], [-7.997, 10.016, 5.703], [-7.906, 13.986, 5.632], [-4.04, 5.991, 5.718], [-4.038, 9.998, 5.739], [-2.078, 2.051, 6.926], [-9.929, 13.955, 6.907], [-2.039, 5.946, 7.153], [-6.029, 6.016, 7.179], [-5.963, 13.981, 7.196], [-6.062, 10.053, 7.226], [1.978, 4.006, 8.094], [-1.968, 3.881, 8.482], [-9.884, 12.103, 8.467], [-6.238, 8.003, 8.582], [-2.105, 7.925, 8.575], [-5.769, 12.044, 8.684], [-3.85, 7.816, 10.139], [-8.369, 12.893, 10.22], [1.223, 3.211, 10.273], [2.852, 4.74, 10.412], [-3.417, 3.374, 10.607], [-10.722, 10.52, 10.798], [-10.826, 12.86, 11.02], [-0.949, 3.077, 11.022], [-5.914, 7.916, 11.159], [-8.397, 10.491, 11.135], [-3.851, 5.668, 11.141], [-1.76, 7.648, 11.306], [-6.314, 12.374, 11.317], [-4.166, 11.934, 11.588], [0.821, 5.312, 11.581], [-8.775, 14.736, 11.615], [-2.287, 9.762, 11.692], [-1.674, 5.139, 12.163], [-6.421, 9.978, 12.287], [-8.903, 12.348, 12.441], [-4.046, 7.63, 12.518], [0.783, 2.665, 12.546], [-1.855, 2.481, 13.245], [-11.527, 12.058, 13.272], [-9.186, 9.698, 13.173], [-6.575, 7.409, 13.445], [-4.396, 4.851, 13.253], [1.991, 4.0, 14.101], [-0.446, 6.467, 13.933], [-2.771, 8.947, 13.979], [-5.074, 11.256, 13.869], [-7.536, 13.563, 14.005], [0.022, 1.946, 14.69], [-2.412, 4.459, 14.465], [-4.611, 6.777, 14.741], [-7.232, 9.398, 14.596], [-9.564, 11.591, 14.618], [0.049, 4.533, 15.351], [-2.244, 6.914, 15.389], [-4.721, 9.361, 15.383], [-7.041, 11.726, 15.385], [-9.444, 14.112, 15.41], [2.686, 4.76, 16.348], [0.356, 7.156, 16.115], [-2.014, 9.568, 16.36], [-4.41, 11.992, 16.185], [-6.83, 14.326, 16.258], [-1.287, 3.355, 17.042], [-3.435, 5.54, 17.083], [-5.957, 8.131, 17.083], [-8.333, 10.461, 17.085], [-10.679, 12.874, 17.115], [0.711, 5.337, 17.676], [-1.478, 7.551, 17.614], [-3.994, 10.141, 17.633], [-6.296, 12.385, 17.616], [-8.682, 14.858, 17.625]]}}], "notes_on_the_results": {"notes": ["in cell 2 the two interfaces together are rich in the semiconductor's anions, as the search could choose among a face's endings and add atoms; a real contact with fewer to draw on could have another barrier", "at hole barriers under 0.00 eV the Fermi level is inside r²SCAN's own valence band, whose holes may hold the barrier up", "the search could add or remove atoms at the chemical potentials given, as if from a reservoir, and the interface energy includes what that gained; had the two crystals been their only source, with pure elements left over, the same cells would give 1.94 J/m², or less if those elements reacted in turn", "the learned potential has this contact's own cell up to 5% from r²SCAN's, so its choice of cells, and the strain energy that the interface energy rests on, are less sure"]}, "run_times": ["structure search with the learned potential PET-MAD, 4 runs (149 to 180 atoms): 666 to 1,090 s each on 16 vCPUs (AMD EPYC).", "r²SCAN relaxation in our DFT code, 3 runs (149 to 178 atoms): 122 to 657 s each on 16 vCPUs (AMD EPYC, Intel Xeon).", "r²SCAN single point in our DFT code (149 atoms): 892 s on 16 vCPUs (AMD EPYC).", "r²SCAN single point in our DFT code, 2 runs (150 to 178 atoms): 217 to 321 s each on 16 vCPUs (AMD EPYC, Intel Xeon)."]}